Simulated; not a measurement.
{"material": "amorphous Al₀.₉Mg₀.₁O₁.₂₄N₀.₁₄ on GaN", "family": "amorphous insulators on GaN and silicon carbide", "design": {"channel": "GaN", "host": "Al", "guest": "Mg", "share": 0.1, "nitrogen": 0.1}, "what": "one periodic stack of amorphous Al₀.₉Mg₀.₁O₁.₂₄N₀.₁₄ and GaN(0001), with two interfaces", "formula": "Al51Ga120Mg6H18N129O78", "method": "Quenched from the melt with the learned potential PET-MAD, and partly relaxed in r²SCAN with the channel's inner planes held. The barriers use this stack's line-up, HSE06 edges for the channel, and dielectric-dependent PBE0 edges for the vibrating glass. The channel is two mirrored halves, whose backs are capped with hydrogen and face each other across a gap.", "check_against_measurements": {"summary": "Barriers for holes were compared with 18 photoemission values from three groups, mostly of simple oxides on GaN. A change of insulator within one group's values was 0.63 eV off, against 1.03 eV for predicting no change, but among the metal oxides alone it was hardly better than predicting no change. Barriers for electrons failed the same check (1.6 eV off, no better than no change), and oxynitrides, the interface's own dipole and the other properties are unchecked.", "properties": {"barrier for holes": {"bar": "missed, with an error in a change of 0.63 eV, where 0.5 was allowed and predicting no change gives 1.03", "least_change_taken_as_resolved": "0.65 eV"}}, "failed": {"barrier for electrons": "an error in a change of 1.63 eV, against a bar of 0.50 and 1.60 for predicting no change"}}, "known_limit": "Against 12 measured cases on GaN and SiC, ten of this method's conduction edges were within about 0.8 eV, as often high as low. MgO's was about 3 eV too low, and that of an oxide of Al and Ti 1.5 eV too high. So a change in the barrier for electrons between insulators was no better than predicting none.", "caveats": ["By our own rule, a cell is partly crystallised if its cations' strongest Bragg peak is over half a perfect crystal's. Glassy ones have 0.15 to 0.4 of it, and some lie between.", "The hybrid's gaps of these glasses can miss those of real films by about 2 eV either way. Silica's is 9.9 eV against a measured 8.9 (Afanas'ev and Stesmans, 2000), and MgO's barriers on GaN are 2.3 eV for holes and 0.1 for electrons, against a measured 1.2 and 2.8 (Supardan and colleagues, 2019)."], "against_photoemission": "This very pair wasn't compared. In the check's Al₂O₃ on GaN, the insulator's conduction edge over the channel's valence edge is 0.13 eV above the median of 3 series of measurements (whose values span 0.8 eV), and the barrier for holes is within 0.1 eV of the median of 2 series of measurements (whose values span 0.8 eV). Nitrogen moves the valence edge, and this design may miss by another amount.", "quench_ps": 14.1, "partly_crystallised": false, "strongest_bragg_peak_of_the_cations": 0.291, "barriers_ev": {"electrons": 2.484, "holes": 0.825}, "r2scan_gap_at_one_k_point_ev": 1.923, "largest_force_left_ev_angstrom": 0.075, "structure_from_learned_potential": {"lattice_angstrom": [[9.567, 5.524, 0.0], [-9.567, 5.524, 0.0], [0.0, 0.0, 45.811]], "sites_fractional": [["Ga", 0.0059, 0.5064, 0.6123], ["Ga", 0.1794, 0.829, 0.6114], ["Ga", 0.0009, 0.9969, 0.6123], ["Ga", 0.1675, 0.3235, 0.6123], ["Ga", 0.3284, 0.6586, 0.6116], ["Ga", 0.3362, 0.156, 0.6106], ["Ga", 0.4979, 0.4954, 0.6103], ["Ga", 0.6626, 0.829, 0.6118], ["Ga", 0.5026, 0.9952, 0.6151], ["Ga", 0.6743, 0.3347, 0.6127], ["Ga", 0.8331, 0.6645, 0.6123], ["Ga", 0.8354, 0.1664, 0.6102], ["N", 0.1683, 0.6619, 0.5958], ["N", 0.342, 0.997, 0.5968], ["N", 0.1691, 0.1587, 0.5973], ["N", 0.3317, 0.4922, 0.5973], ["N", 0.4972, 0.8281, 0.5989], ["N", 0.5037, 0.3293, 0.5999], ["N", 0.6673, 0.6646, 0.5983], ["N", 0.8324, 0.9955, 0.5988], ["N", 0.6679, 0.1657, 0.5987], ["N", 0.8349, 0.5003, 0.5982], ["N", 0.0051, 0.83, 0.6008], ["N", 0.0039, 0.335, 0.5992], ["Ga", 0.1668, 0.666, 0.5546], ["Ga", 0.3349, 0.9994, 0.5552], ["Ga", 0.1671, 0.166, 0.5553], ["Ga", 0.3325, 0.4991, 0.5553], ["Ga", 0.499, 0.8332, 0.5561], ["Ga", 0.5006, 0.3325, 0.5558], ["Ga", 0.6669, 0.6667, 0.5554], ["Ga", 0.8332, 0.9992, 0.5556], ["Ga", 0.6657, 0.166, 0.5559], ["Ga", 0.8337, 0.4999, 0.5556], ["Ga", 0.0013, 0.833, 0.5564], ["Ga", 0.0013, 0.3347, 0.556], ["N", 0.0, 0.5, 0.5418], ["N", 0.1667, 0.8333, 0.5418], ["N", 0.0, 0.0, 0.5418], ["N", 0.1667, 0.3333, 0.5418], ["N", 0.3333, 0.6667, 0.5418], ["N", 0.3333, 0.1667, 0.5418], ["N", 0.5, 0.5, 0.5418], ["N", 0.6667, 0.8333, 0.5418], ["N", 0.5, 0.0, 0.5418], ["N", 0.6667, 0.3333, 0.5418], ["N", 0.8333, 0.6667, 0.5418], ["N", 0.8333, 0.1667, 0.5418], ["Ga", 0.0, 0.5, 0.4991], ["Ga", 0.1667, 0.8333, 0.4991], ["Ga", 0.0, 0.0, 0.4991], ["Ga", 0.1667, 0.3333, 0.4991], ["Ga", 0.3333, 0.6667, 0.4991], ["Ga", 0.3333, 0.1667, 0.4991], ["Ga", 0.5, 0.5, 0.4991], ["Ga", 0.6667, 0.8333, 0.4991], ["Ga", 0.5, 0.0, 0.4991], ["Ga", 0.6667, 0.3333, 0.4991], ["Ga", 0.8333, 0.6667, 0.4991], ["Ga", 0.8333, 0.1667, 0.4991], ["N", 0.1667, 0.6667, 0.4851], ["N", 0.3333, 1.0, 0.4851], ["N", 0.1667, 0.1667, 0.4851], ["N", 0.3333, 0.5, 0.4851], ["N", 0.5, 0.8333, 0.4851], ["N", 0.5, 0.3333, 0.4851], ["N", 0.6667, 0.6667, 0.4851], ["N", 0.8333, 1.0, 0.4851], ["N", 0.6667, 0.1667, 0.4851], ["N", 0.8333, 0.5, 0.4851], ["N", 0.0, 0.8333, 0.4851], ["N", 1.0, 0.3333, 0.4851], ["Ga", 0.1667, 0.6667, 0.4424], ["Ga", 0.3333, 1.0, 0.4424], ["Ga", 0.1667, 0.1667, 0.4424], ["Ga", 0.3333, 0.5, 0.4424], ["Ga", 0.5, 0.8333, 0.4424], ["Ga", 0.5, 0.3333, 0.4424], ["Ga", 0.6667, 0.6667, 0.4424], ["Ga", 0.8333, 1.0, 0.4424], ["Ga", 0.6667, 0.1667, 0.4424], ["Ga", 0.8333, 0.5, 0.4424], ["Ga", 0.0, 0.8333, 0.4424], ["Ga", 1.0, 0.3333, 0.4424], ["N", 0.0, 0.5, 0.4284], ["N", 0.1667, 0.8333, 0.4284], ["N", 0.0, 0.0, 0.4284], ["N", 0.1667, 0.3333, 0.4284], ["N", 0.3333, 0.6667, 0.4284], ["N", 0.3333, 0.1667, 0.4284], ["N", 0.5, 0.5, 0.4284], ["N", 0.6667, 0.8333, 0.4284], ["N", 0.5, 0.0, 0.4284], ["N", 0.6667, 0.3333, 0.4284], ["N", 0.8333, 0.6667, 0.4284], ["N", 0.8333, 0.1667, 0.4284], ["Ga", 0.0, 0.5, 0.3857], ["Ga", 0.1667, 0.8333, 0.3857], ["Ga", 0.0, 0.0, 0.3857], ["Ga", 0.1667, 0.3333, 0.3857], ["Ga", 0.3333, 0.6667, 0.3857], ["Ga", 0.3333, 0.1667, 0.3857], ["Ga", 0.5, 0.5, 0.3857], ["Ga", 0.6667, 0.8333, 0.3857], ["Ga", 0.5, 0.0, 0.3857], ["Ga", 0.6667, 0.3333, 0.3857], ["Ga", 0.8333, 0.6667, 0.3857], ["Ga", 0.8333, 0.1667, 0.3857], ["N", 0.1667, 0.6667, 0.3717], ["N", 0.3333, 1.0, 0.3717], ["N", 0.1667, 0.1667, 0.3717], ["N", 0.3333, 0.5, 0.3717], ["N", 0.5, 0.8333, 0.3717], ["N", 0.5, 0.3333, 0.3717], ["N", 0.6667, 0.6667, 0.3717], ["N", 0.8333, 1.0, 0.3717], ["N", 0.6667, 0.1667, 0.3717], ["N", 0.8333, 0.5, 0.3717], ["N", 0.0, 0.8333, 0.3717], ["N", 1.0, 0.3333, 0.3717], ["H", 0.3333, 1.0, 0.3495], ["H", 0.1667, 0.1667, 0.3495], ["H", 0.3333, 0.5, 0.3495], ["H", 0.5, 0.8333, 0.3495], ["H", 0.6667, 0.6667, 0.3495], ["H", 0.6667, 0.1667, 0.3495], ["H", 0.8333, 0.5, 0.3495], ["H", 0.0, 0.8333, 0.3495], ["H", 1.0, 0.3333, 0.3495], ["Ga", 0.9984, 0.5039, 0.0015], ["Ga", 0.1672, 0.8418, 0.9977], ["Ga", 0.9994, 0.0048, 0.9996], ["Ga", 0.1684, 0.3409, 0.0011], ["Ga", 0.3352, 0.6712, 0.0007], ["Ga", 0.338, 0.1738, 0.0002], ["Ga", 0.5008, 0.5043, 0.9983], ["Ga", 0.6687, 0.8378, 0.0003], ["Ga", 0.5025, 0.0054, 0.9997], ["Ga", 0.6681, 0.3393, 0.9996], ["Ga", 0.8342, 0.6714, 0.0032], ["Ga", 0.8317, 0.17, 0.0004], ["N", 0.1675, 0.6735, 0.0122], ["N", 0.3344, 0.0041, 0.0136], ["N", 0.1687, 0.1723, 0.0125], ["N", 0.3343, 0.5055, 0.0145], ["N", 0.5012, 0.8379, 0.0139], ["N", 0.5025, 0.339, 0.0144], ["N", 0.6649, 0.6706, 0.014], ["N", 0.8334, 0.0043, 0.0145], ["N", 0.6666, 0.1717, 0.0142], ["N", 0.833, 0.5021, 0.0155], ["N", 0.0039, 0.8412, 0.0143], ["N", 0.9999, 0.3367, 0.0145], ["Ga", 0.167, 0.6682, 0.0561], ["Ga", 0.3335, 0.0003, 0.0562], ["Ga", 0.1671, 0.1672, 0.0562], ["Ga", 0.3342, 0.5007, 0.0567], ["Ga", 0.5005, 0.8342, 0.0567], ["Ga", 0.5007, 0.3343, 0.0565], ["Ga", 0.6655, 0.6668, 0.0567], ["Ga", 0.8334, 0.0004, 0.0568], ["Ga", 0.6666, 0.1674, 0.0566], ["Ga", 0.8327, 0.4993, 0.0574], ["Ga", 0.0016, 0.8349, 0.0567], ["Ga", 0.9998, 0.3333, 0.057], ["N", 0.0, 0.5, 0.0707], ["N", 0.1667, 0.8333, 0.0707], ["N", 0.0, 0.0, 0.0707], ["N", 0.1667, 0.3333, 0.0707], ["N", 0.3333, 0.6667, 0.0707], ["N", 0.3333, 0.1667, 0.0707], ["N", 0.5, 0.5, 0.0707], ["N", 0.6667, 0.8333, 0.0707], ["N", 0.5, 0.0, 0.0707], ["N", 0.6667, 0.3333, 0.0707], ["N", 0.8333, 0.6667, 0.0707], ["N", 0.8333, 0.1667, 0.0707], ["Ga", 0.0, 0.5, 0.1134], ["Ga", 0.1667, 0.8333, 0.1134], ["Ga", 0.0, 0.0, 0.1134], ["Ga", 0.1667, 0.3333, 0.1134], ["Ga", 0.3333, 0.6667, 0.1134], ["Ga", 0.3333, 0.1667, 0.1134], ["Ga", 0.5, 0.5, 0.1134], ["Ga", 0.6667, 0.8333, 0.1134], ["Ga", 0.5, 0.0, 0.1134], ["Ga", 0.6667, 0.3333, 0.1134], ["Ga", 0.8333, 0.6667, 0.1134], ["Ga", 0.8333, 0.1667, 0.1134], ["N", 0.1667, 0.6667, 0.1274], ["N", 0.3333, 1.0, 0.1274], ["N", 0.1667, 0.1667, 0.1274], ["N", 0.3333, 0.5, 0.1274], ["N", 0.5, 0.8333, 0.1274], ["N", 0.5, 0.3333, 0.1274], ["N", 0.6667, 0.6667, 0.1274], ["N", 0.8333, 1.0, 0.1274], ["N", 0.6667, 0.1667, 0.1274], ["N", 0.8333, 0.5, 0.1274], ["N", 0.0, 0.8333, 0.1274], ["N", 1.0, 0.3333, 0.1274], ["Ga", 0.1667, 0.6667, 0.1701], ["Ga", 0.3333, 1.0, 0.1701], ["Ga", 0.1667, 0.1667, 0.1701], ["Ga", 0.3333, 0.5, 0.1701], ["Ga", 0.5, 0.8333, 0.1701], ["Ga", 0.5, 0.3333, 0.1701], ["Ga", 0.6667, 0.6667, 0.1701], ["Ga", 0.8333, 1.0, 0.1701], ["Ga", 0.6667, 0.1667, 0.1701], ["Ga", 0.8333, 0.5, 0.1701], ["Ga", 0.0, 0.8333, 0.1701], ["Ga", 1.0, 0.3333, 0.1701], ["N", 0.0, 0.5, 0.1841], ["N", 0.1667, 0.8333, 0.1841], ["N", 0.0, 0.0, 0.1841], ["N", 0.1667, 0.3333, 0.1841], ["N", 0.3333, 0.6667, 0.1841], ["N", 0.3333, 0.1667, 0.1841], ["N", 0.5, 0.5, 0.1841], ["N", 0.6667, 0.8333, 0.1841], ["N", 0.5, 0.0, 0.1841], ["N", 0.6667, 0.3333, 0.1841], ["N", 0.8333, 0.6667, 0.1841], ["N", 0.8333, 0.1667, 0.1841], ["Ga", 0.0, 0.5, 0.2268], ["Ga", 0.1667, 0.8333, 0.2268], ["Ga", 0.0, 0.0, 0.2268], ["Ga", 0.1667, 0.3333, 0.2268], ["Ga", 0.3333, 0.6667, 0.2268], ["Ga", 0.3333, 0.1667, 0.2268], ["Ga", 0.5, 0.5, 0.2268], ["Ga", 0.6667, 0.8333, 0.2268], ["Ga", 0.5, 0.0, 0.2268], ["Ga", 0.6667, 0.3333, 0.2268], ["Ga", 0.8333, 0.6667, 0.2268], ["Ga", 0.8333, 0.1667, 0.2268], ["N", 0.1667, 0.6667, 0.2407], ["N", 0.3333, 1.0, 0.2407], ["N", 0.1667, 0.1667, 0.2407], ["N", 0.3333, 0.5, 0.2407], ["N", 0.5, 0.8333, 0.2407], ["N", 0.5, 0.3333, 0.2407], ["N", 0.6667, 0.6667, 0.2407], ["N", 0.8333, 1.0, 0.2407], ["N", 0.6667, 0.1667, 0.2407], ["N", 0.8333, 0.5, 0.2407], ["N", 0.0, 0.8333, 0.2407], ["N", 1.0, 0.3333, 0.2407], ["H", 0.3333, 1.0, 0.263], ["H", 0.1667, 0.1667, 0.263], ["H", 0.3333, 0.5, 0.263], ["H", 0.5, 0.8333, 0.263], ["H", 0.6667, 0.6667, 0.263], ["H", 0.6667, 0.1667, 0.263], ["H", 0.8333, 0.5, 0.263], ["H", 0.0, 0.8333, 0.263], ["H", 1.0, 0.3333, 0.263], ["O", 0.1321, 0.6181, 0.8044], ["O", 0.5106, 0.1501, 0.7678], ["N", 0.8971, 0.5888, 0.7062], ["O", 0.6083, 0.6488, 0.8879], ["O", 0.8403, 0.1734, 0.6515], ["Al", 0.6672, 0.1765, 0.9442], ["O", 0.9692, 0.3042, 0.8021], ["O", 0.9701, 0.4796, 0.9606], ["O", 0.8644, 0.832, 0.8518], ["O", 0.3956, 0.7852, 0.6928], ["O", 0.7895, 0.6398, 0.6538], ["Al", 0.5604, 0.1446, 0.7307], ["Al", 0.4605, 0.526, 0.7265], ["O", 0.5, 0.3466, 0.9055], ["O", 0.0543, 0.4248, 0.7521], ["Al", 0.9893, 0.2541, 0.7669], ["O", 0.1127, 0.2076, 0.7575], ["Al", 0.9385, 0.8977, 0.8167], ["Mg", 0.739, 0.2398, 0.8274], ["Al", 0.3136, 0.4655, 0.665], ["N", 0.5039, 0.0043, 0.9572], ["O", 0.1005, 0.8726, 0.892], ["O", 0.7249, 0.3514, 0.6543], ["O", 0.3218, 0.451, 0.7021], ["O", 0.6157, 0.645, 0.7045], ["Al", 0.822, 0.1919, 0.8922], ["Mg", 0.9719, 0.8236, 0.9396], ["Al", 0.6739, 0.7081, 0.8497], ["Al", 0.9796, 0.4723, 0.7902], ["Al", 0.5044, 0.3431, 0.9452], ["O", 0.3263, 0.1195, 0.8611], ["O", 0.8824, 0.7227, 0.8033], ["Al", 0.0514, 0.583, 0.7312], ["Al", 0.2429, 0.04, 0.7873], ["O", 0.0599, 0.1007, 0.865], ["O", 0.8997, 0.6081, 0.9145], ["Mg", 0.2782, 0.3317, 0.7812], ["O", 0.7098, 0.5609, 0.846], ["O", 0.3593, 0.6299, 0.8529], ["Mg", 0.129, 0.3824, 0.7159], ["Al", 0.3985, 0.785, 0.7322], ["Al", 0.0625, 0.072, 0.7297], ["O", 0.2814, 0.5945, 0.6498], ["O", 0.1675, 0.9945, 0.7522], ["O", 0.4274, 0.3942, 0.7509], ["O", 0.6339, 0.8495, 0.8597], ["O", 0.4036, 0.0539, 0.7084], ["O", 0.6873, 0.9155, 0.7064], ["Al", 0.3012, 0.4645, 0.835], ["O", 0.2686, 0.8266, 0.6455], ["Al", 0.0096, 0.2367, 0.8361], ["O", 0.6746, 0.2088, 0.9047], ["Al", 0.7261, 0.7917, 0.7323], ["Al", 0.709, 0.6232, 0.7898], ["Mg", 0.9769, 0.7999, 0.698], ["N", 0.221, 0.7562, 0.744], ["N", 0.47, 0.4764, 0.9582], ["Al", 0.2409, 0.9273, 0.7265], ["O", 0.3686, 0.1752, 0.9592], ["O", 0.4274, 0.4185, 0.8524], ["Al", 0.3324, 0.5045, 0.9461], ["O", 0.9096, 0.8929, 0.7246], ["Al", 0.984, 0.169, 0.6677], ["Al", 0.9906, 0.3392, 0.9477], ["Al", 0.4926, 0.9907, 0.7835], ["O", 0.8945, 0.0246, 0.8073], ["O", 0.3088, 0.4695, 0.9073], ["Al", 0.5093, 0.3106, 0.7687], ["Al", 0.3462, 0.0146, 0.945], ["Al", 0.2491, 0.7586, 0.7839], ["N", 0.1725, 0.2915, 0.6535], ["O", 0.3128, 0.9339, 0.7948], ["O", 0.596, 0.2697, 0.8509], ["O", 0.9897, 0.3263, 0.9091], ["O", 0.6094, 0.4373, 0.7965], ["Al", 0.2002, 0.6774, 0.6723], ["Al", 0.8557, 0.5251, 0.6693], ["Al", 0.0362, 0.6766, 0.8912], ["Al", 0.3508, 0.9762, 0.6718], ["O", 0.3501, 0.5168, 0.7984], ["O", 0.508, 0.8116, 0.908], ["Al", 0.8744, 0.5994, 0.8316], ["O", 0.4245, 0.7984, 0.7913], ["O", 0.97, 0.9919, 0.9598], ["Al", 0.2051, 0.1427, 0.8408], ["Al", 0.5026, 0.8402, 0.9453], ["O", 0.7034, 0.1736, 0.7057], ["Al", 0.4873, 0.6843, 0.7856], ["O", 0.7726, 0.0295, 0.9087], ["O", 0.1537, 0.6154, 0.8944], ["O", 0.85, 0.6631, 0.9643], ["O", 0.7174, 0.6299, 0.7516], ["Al", 0.7502, 0.9972, 0.7865], ["Al", 0.565, 0.8805, 0.6772], ["Al", 0.6378, 0.6477, 0.6667], ["Al", 0.683, 0.8401, 0.8974], ["O", 0.0178, 0.6662, 0.8537], ["Al", 0.8376, 0.5164, 0.9467], ["O", 0.6489, 0.0594, 0.8039], ["Mg", 0.1881, 0.6519, 0.8466], ["O", 0.853, 0.2013, 0.8552], ["O", 0.0138, 0.5761, 0.6499], ["Al", 0.9752, 0.9316, 0.8805], ["O", 0.6164, 0.6849, 0.8115], ["O", 0.3563, 0.2167, 0.7952], ["O", 0.366, 0.6752, 0.9594], ["O", 0.4848, 0.5059, 0.6513], ["N", 0.9782, 0.1746, 0.7065], ["O", 0.6682, 0.8652, 0.9588], ["O", 0.1831, 0.2721, 0.8225], ["O", 0.1791, 0.8798, 0.9571], ["Al", 0.5172, 0.211, 0.8861], ["Al", 0.798, 0.0905, 0.7187], ["Al", 0.4653, 0.4784, 0.8901], ["O", 0.3911, 0.0517, 0.9076], ["O", 0.4426, 0.6571, 0.7456], ["O", 0.8484, 0.443, 0.8164], ["O", 0.1217, 0.993, 0.8167], ["N", 0.5389, 0.02, 0.6567], ["O", 0.0068, 0.0229, 0.6529], ["O", 0.1734, 0.0828, 0.7015], ["Al", 0.4554, 0.7931, 0.8696], ["O", 0.1603, 0.3816, 0.9604], ["Al", 0.8321, 0.0081, 0.944], ["O", 0.1724, 0.8434, 0.6913], ["Al", 0.5667, 0.3982, 0.8346], ["O", 0.5185, 0.9595, 0.7447], ["Al", 0.6959, 0.1858, 0.6675], ["Al", 0.2789, 0.9598, 0.8779], ["O", 0.633, 0.7974, 0.6526], ["O", 0.1275, 0.5477, 0.7], ["Al", 0.1501, 0.4573, 0.8913], ["O", 0.1297, 0.4089, 0.8545], ["O", 0.8218, 0.1197, 0.7567], ["O", 0.6806, 0.837, 0.7671], ["O", 0.3375, 0.8546, 0.8623], ["Al", 0.7784, 0.515, 0.7373], ["O", 0.6329, 0.3442, 0.7361], ["N", 0.6708, 0.3448, 0.9566], ["O", 0.3164, 0.1046, 0.6507], ["N", 0.8324, 0.1738, 0.9583], ["O", 0.8571, 0.8687, 0.9103], ["Al", 0.1899, 0.1349, 0.6664], ["O", 0.9183, 0.5385, 0.7608]]}, "structure_after_r2scan": {"lattice_angstrom": [[9.567, 5.524, 0.0], [-9.567, 5.524, 0.0], [0.0, 0.0, 45.811]], "sites_fractional": [["Ga", 0.0049, 0.5071, 0.6127], ["Ga", 0.1785, 0.8292, 0.6119], ["Ga", 0.0002, 0.9976, 0.6124], ["Ga", 0.1667, 0.3238, 0.6126], ["Ga", 0.3274, 0.6588, 0.6119], ["Ga", 0.3352, 0.1563, 0.611], ["Ga", 0.4972, 0.4959, 0.6107], ["Ga", 0.6618, 0.8291, 0.6122], ["Ga", 0.5013, 0.995, 0.6156], ["Ga", 0.6736, 0.3349, 0.6131], ["Ga", 0.832, 0.6641, 0.6125], ["Ga", 0.834, 0.1667, 0.6105], ["N", 0.1676, 0.6624, 0.596], ["N", 0.341, 0.9973, 0.5969], ["N", 0.1686, 0.1593, 0.5974], ["N", 0.3311, 0.4926, 0.5974], ["N", 0.4966, 0.8282, 0.5991], ["N", 0.5029, 0.3298, 0.6], ["N", 0.6665, 0.6649, 0.5983], ["N", 0.8314, 0.9959, 0.5989], ["N", 0.6668, 0.1659, 0.5988], ["N", 0.8339, 0.5002, 0.5982], ["N", 0.0042, 0.8303, 0.6008], ["N", 0.003, 0.3353, 0.5993], ["Ga", 0.1668, 0.666, 0.5549], ["Ga", 0.3349, 0.9995, 0.5554], ["Ga", 0.1671, 0.1661, 0.5554], ["Ga", 0.3325, 0.4992, 0.5555], ["Ga", 0.4988, 0.8332, 0.5564], ["Ga", 0.5006, 0.3326, 0.5562], ["Ga", 0.6668, 0.6669, 0.5556], ["Ga", 0.833, 0.9992, 0.5558], ["Ga", 0.6656, 0.1661, 0.5561], ["Ga", 0.8336, 0.4999, 0.5558], ["Ga", 0.0012, 0.833, 0.5566], ["Ga", 0.0013, 0.3348, 0.5563], ["N", 0.0, 0.5, 0.5418], ["N", 0.1667, 0.8333, 0.5418], ["N", 0.0, 0.0, 0.5418], ["N", 0.1667, 0.3333, 0.5418], ["N", 0.3333, 0.6667, 0.5418], ["N", 0.3333, 0.1667, 0.5418], ["N", 0.5, 0.5, 0.5418], ["N", 0.6667, 0.8333, 0.5418], ["N", 0.5, 0.0, 0.5418], ["N", 0.6667, 0.3333, 0.5418], ["N", 0.8333, 0.6667, 0.5418], ["N", 0.8333, 0.1667, 0.5418], ["Ga", 0.0, 0.5, 0.4991], ["Ga", 0.1667, 0.8333, 0.4991], ["Ga", 0.0, 0.0, 0.4991], ["Ga", 0.1667, 0.3333, 0.4991], ["Ga", 0.3333, 0.6667, 0.4991], ["Ga", 0.3333, 0.1667, 0.4991], ["Ga", 0.5, 0.5, 0.4991], ["Ga", 0.6667, 0.8333, 0.4991], ["Ga", 0.5, 0.0, 0.4991], ["Ga", 0.6667, 0.3333, 0.4991], ["Ga", 0.8333, 0.6667, 0.4991], ["Ga", 0.8333, 0.1667, 0.4991], ["N", 0.1667, 0.6667, 0.4851], ["N", 0.3333, 1.0, 0.4851], ["N", 0.1667, 0.1667, 0.4851], ["N", 0.3333, 0.5, 0.4851], ["N", 0.5, 0.8333, 0.4851], ["N", 0.5, 0.3333, 0.4851], ["N", 0.6667, 0.6667, 0.4851], ["N", 0.8333, 1.0, 0.4851], ["N", 0.6667, 0.1667, 0.4851], ["N", 0.8333, 0.5, 0.4851], ["N", 0.0, 0.8333, 0.4851], ["N", 1.0, 0.3333, 0.4851], ["Ga", 0.1667, 0.6667, 0.4424], ["Ga", 0.3333, 1.0, 0.4424], ["Ga", 0.1667, 0.1667, 0.4424], ["Ga", 0.3333, 0.5, 0.4424], ["Ga", 0.5, 0.8333, 0.4424], ["Ga", 0.5, 0.3333, 0.4424], ["Ga", 0.6667, 0.6667, 0.4424], ["Ga", 0.8333, 1.0, 0.4424], ["Ga", 0.6667, 0.1667, 0.4424], ["Ga", 0.8333, 0.5, 0.4424], ["Ga", 0.0, 0.8333, 0.4424], ["Ga", 1.0, 0.3333, 0.4424], ["N", 0.0, 0.5, 0.4284], ["N", 0.1667, 0.8333, 0.4284], ["N", 0.0, 0.0, 0.4284], ["N", 0.1667, 0.3333, 0.4284], ["N", 0.3333, 0.6667, 0.4284], ["N", 0.3333, 0.1667, 0.4284], ["N", 0.5, 0.5, 0.4284], ["N", 0.6667, 0.8333, 0.4284], ["N", 0.5, 0.0, 0.4284], ["N", 0.6667, 0.3333, 0.4284], ["N", 0.8333, 0.6667, 0.4284], ["N", 0.8333, 0.1667, 0.4284], ["Ga", 0.0, 0.5, 0.3857], ["Ga", 0.1667, 0.8333, 0.3857], ["Ga", 0.0, 0.0, 0.3857], ["Ga", 0.1667, 0.3333, 0.3857], ["Ga", 0.3333, 0.6667, 0.3857], ["Ga", 0.3333, 0.1667, 0.3857], ["Ga", 0.5, 0.5, 0.3857], ["Ga", 0.6667, 0.8333, 0.3857], ["Ga", 0.5, 0.0, 0.3857], ["Ga", 0.6667, 0.3333, 0.3857], ["Ga", 0.8333, 0.6667, 0.3857], ["Ga", 0.8333, 0.1667, 0.3857], ["N", 0.1667, 0.6667, 0.3717], ["N", 0.3333, 1.0, 0.3717], ["N", 0.1667, 0.1667, 0.3717], ["N", 0.3333, 0.5, 0.3717], ["N", 0.5, 0.8333, 0.3717], ["N", 0.5, 0.3333, 0.3717], ["N", 0.6667, 0.6667, 0.3717], ["N", 0.8333, 1.0, 0.3717], ["N", 0.6667, 0.1667, 0.3717], ["N", 0.8333, 0.5, 0.3717], ["N", 0.0, 0.8333, 0.3717], ["N", 1.0, 0.3333, 0.3717], ["H", 0.3333, 1.0, 0.3495], ["H", 0.1667, 0.1667, 0.3495], ["H", 0.3333, 0.5, 0.3495], ["H", 0.5, 0.8333, 0.3495], ["H", 0.6667, 0.6667, 0.3495], ["H", 0.6667, 0.1667, 0.3495], ["H", 0.8333, 0.5, 0.3495], ["H", 0.0, 0.8333, 0.3495], ["H", 1.0, 0.3333, 0.3495], ["Ga", 0.9963, 0.5018, 0.0013], ["Ga", 0.1654, 0.8403, 0.998], ["Ga", 0.9973, 0.0028, 0.9996], ["Ga", 0.1664, 0.3395, 0.001], ["Ga", 0.3336, 0.6694, 0.0008], ["Ga", 0.3364, 0.1722, 0.0002], ["Ga", 0.4985, 0.5021, 0.9983], ["Ga", 0.6673, 0.8367, 0.0001], ["Ga", 0.5004, 0.0037, 0.9998], ["Ga", 0.6662, 0.3375, 0.9995], ["Ga", 0.8327, 0.6698, 0.0032], ["Ga", 0.8299, 0.1678, 0.0001], ["N", 0.1657, 0.6716, 0.0122], ["N", 0.3328, 0.0028, 0.0138], ["N", 0.1671, 0.1709, 0.0125], ["N", 0.3324, 0.5038, 0.0147], ["N", 0.4998, 0.8363, 0.014], ["N", 0.5009, 0.3372, 0.0145], ["N", 0.6636, 0.6696, 0.0139], ["N", 0.8317, 0.0026, 0.0146], ["N", 0.6651, 0.17, 0.0142], ["N", 0.8315, 0.5005, 0.0155], ["N", 0.0023, 0.8396, 0.0144], ["N", 0.9981, 0.3351, 0.0146], ["Ga", 0.1667, 0.668, 0.056], ["Ga", 0.3334, 0.0002, 0.0563], ["Ga", 0.1669, 0.1671, 0.0561], ["Ga", 0.3339, 0.5005, 0.0568], ["Ga", 0.5004, 0.8342, 0.0566], ["Ga", 0.5007, 0.3342, 0.0565], ["Ga", 0.6653, 0.6668, 0.0565], ["Ga", 0.8331, 0.0003, 0.0567], ["Ga", 0.6664, 0.1673, 0.0565], ["Ga", 0.8325, 0.4991, 0.0573], ["Ga", 0.0013, 0.8348, 0.0567], ["Ga", 0.9995, 0.3332, 0.0569], ["N", 0.0, 0.5, 0.0707], ["N", 0.1667, 0.8333, 0.0707], ["N", 0.0, 0.0, 0.0707], ["N", 0.1667, 0.3333, 0.0707], ["N", 0.3333, 0.6667, 0.0707], ["N", 0.3333, 0.1667, 0.0707], ["N", 0.5, 0.5, 0.0707], ["N", 0.6667, 0.8333, 0.0707], ["N", 0.5, 0.0, 0.0707], ["N", 0.6667, 0.3333, 0.0707], ["N", 0.8333, 0.6667, 0.0707], ["N", 0.8333, 0.1667, 0.0707], ["Ga", 0.0, 0.5, 0.1134], ["Ga", 0.1667, 0.8333, 0.1134], ["Ga", 0.0, 0.0, 0.1134], ["Ga", 0.1667, 0.3333, 0.1134], ["Ga", 0.3333, 0.6667, 0.1134], ["Ga", 0.3333, 0.1667, 0.1134], ["Ga", 0.5, 0.5, 0.1134], ["Ga", 0.6667, 0.8333, 0.1134], ["Ga", 0.5, 0.0, 0.1134], ["Ga", 0.6667, 0.3333, 0.1134], ["Ga", 0.8333, 0.6667, 0.1134], ["Ga", 0.8333, 0.1667, 0.1134], ["N", 0.1667, 0.6667, 0.1274], ["N", 0.3333, 1.0, 0.1274], ["N", 0.1667, 0.1667, 0.1274], ["N", 0.3333, 0.5, 0.1274], ["N", 0.5, 0.8333, 0.1274], ["N", 0.5, 0.3333, 0.1274], ["N", 0.6667, 0.6667, 0.1274], ["N", 0.8333, 1.0, 0.1274], ["N", 0.6667, 0.1667, 0.1274], ["N", 0.8333, 0.5, 0.1274], ["N", 0.0, 0.8333, 0.1274], ["N", 1.0, 0.3333, 0.1274], ["Ga", 0.1667, 0.6667, 0.1701], ["Ga", 0.3333, 1.0, 0.1701], ["Ga", 0.1667, 0.1667, 0.1701], ["Ga", 0.3333, 0.5, 0.1701], ["Ga", 0.5, 0.8333, 0.1701], ["Ga", 0.5, 0.3333, 0.1701], ["Ga", 0.6667, 0.6667, 0.1701], ["Ga", 0.8333, 1.0, 0.1701], ["Ga", 0.6667, 0.1667, 0.1701], ["Ga", 0.8333, 0.5, 0.1701], ["Ga", 0.0, 0.8333, 0.1701], ["Ga", 1.0, 0.3333, 0.1701], ["N", 0.0, 0.5, 0.1841], ["N", 0.1667, 0.8333, 0.1841], ["N", 0.0, 0.0, 0.1841], ["N", 0.1667, 0.3333, 0.1841], ["N", 0.3333, 0.6667, 0.1841], ["N", 0.3333, 0.1667, 0.1841], ["N", 0.5, 0.5, 0.1841], ["N", 0.6667, 0.8333, 0.1841], ["N", 0.5, 0.0, 0.1841], ["N", 0.6667, 0.3333, 0.1841], ["N", 0.8333, 0.6667, 0.1841], ["N", 0.8333, 0.1667, 0.1841], ["Ga", 0.0, 0.5, 0.2268], ["Ga", 0.1667, 0.8333, 0.2268], ["Ga", 0.0, 0.0, 0.2268], ["Ga", 0.1667, 0.3333, 0.2268], ["Ga", 0.3333, 0.6667, 0.2268], ["Ga", 0.3333, 0.1667, 0.2268], ["Ga", 0.5, 0.5, 0.2268], ["Ga", 0.6667, 0.8333, 0.2268], ["Ga", 0.5, 0.0, 0.2268], ["Ga", 0.6667, 0.3333, 0.2268], ["Ga", 0.8333, 0.6667, 0.2268], ["Ga", 0.8333, 0.1667, 0.2268], ["N", 0.1667, 0.6667, 0.2407], ["N", 0.3333, 1.0, 0.2407], ["N", 0.1667, 0.1667, 0.2407], ["N", 0.3333, 0.5, 0.2407], ["N", 0.5, 0.8333, 0.2407], ["N", 0.5, 0.3333, 0.2407], ["N", 0.6667, 0.6667, 0.2407], ["N", 0.8333, 1.0, 0.2407], ["N", 0.6667, 0.1667, 0.2407], ["N", 0.8333, 0.5, 0.2407], ["N", 0.0, 0.8333, 0.2407], ["N", 1.0, 0.3333, 0.2407], ["H", 0.3333, 1.0, 0.263], ["H", 0.1667, 0.1667, 0.263], ["H", 0.3333, 0.5, 0.263], ["H", 0.5, 0.8333, 0.263], ["H", 0.6667, 0.6667, 0.263], ["H", 0.6667, 0.1667, 0.263], ["H", 0.8333, 0.5, 0.263], ["H", 0.0, 0.8333, 0.263], ["H", 1.0, 0.3333, 0.263], ["O", 0.1274, 0.6178, 0.8044], ["O", 0.5148, 0.1534, 0.7684], ["N", 0.8954, 0.5908, 0.7065], ["O", 0.6047, 0.6465, 0.8883], ["O", 0.8395, 0.1752, 0.6516], ["Al", 0.6641, 0.1733, 0.9437], ["O", 0.9672, 0.3046, 0.8019], ["O", 0.9653, 0.4754, 0.9606], ["O", 0.8588, 0.8303, 0.8526], ["O", 0.3938, 0.7841, 0.6932], ["O", 0.7852, 0.6381, 0.6535], ["Al", 0.5591, 0.1458, 0.7311], ["Al", 0.4583, 0.5258, 0.7268], ["O", 0.494, 0.3433, 0.9055], ["O", 0.0505, 0.4242, 0.7519], ["Al", 0.9864, 0.2541, 0.7667], ["O", 0.1087, 0.2052, 0.7579], ["Al", 0.9341, 0.8971, 0.8176], ["Mg", 0.7327, 0.2377, 0.8272], ["Al", 0.3122, 0.4672, 0.6654], ["N", 0.5005, 0.0017, 0.9574], ["O", 0.0947, 0.8689, 0.893], ["O", 0.7243, 0.3524, 0.6545], ["O", 0.3195, 0.4528, 0.7024], ["O", 0.6126, 0.6448, 0.7046], ["Al", 0.8173, 0.1896, 0.8916], ["Mg", 0.9692, 0.8204, 0.9394], ["Al", 0.6685, 0.7046, 0.85], ["Al", 0.9753, 0.4715, 0.7902], ["Al", 0.5004, 0.3402, 0.9449], ["O", 0.3221, 0.1171, 0.8616], ["O", 0.8779, 0.7227, 0.8039], ["Al", 0.0477, 0.5826, 0.7314], ["Al", 0.2375, 0.0386, 0.7875], ["O", 0.0565, 0.0972, 0.8662], ["O", 0.8934, 0.6038, 0.9143], ["Mg", 0.2748, 0.3305, 0.7813], ["O", 0.7061, 0.559, 0.8464], ["O", 0.3525, 0.6256, 0.8535], ["Mg", 0.126, 0.3834, 0.7159], ["Al", 0.3965, 0.7836, 0.7328], ["Al", 0.0598, 0.0718, 0.73], ["O", 0.2799, 0.5959, 0.6501], ["O", 0.165, 0.9928, 0.7522], ["O", 0.4235, 0.3931, 0.7509], ["O", 0.6271, 0.8452, 0.8598], ["O", 0.4023, 0.0557, 0.7087], ["O", 0.6842, 0.9149, 0.707], ["Al", 0.2954, 0.4613, 0.8351], ["O", 0.2688, 0.8289, 0.6458], ["Al", 0.004, 0.2347, 0.8354], ["O", 0.6705, 0.2066, 0.9045], ["Al", 0.7229, 0.7911, 0.7331], ["Al", 0.7052, 0.6237, 0.7899], ["Mg", 0.979, 0.8028, 0.6996], ["N", 0.2184, 0.7545, 0.7442], ["N", 0.4655, 0.4724, 0.9585], ["Al", 0.2415, 0.9263, 0.7272], ["O", 0.3665, 0.1725, 0.9595], ["O", 0.424, 0.4177, 0.8524], ["Al", 0.329, 0.502, 0.9459], ["O", 0.9062, 0.8935, 0.7254], ["Al", 0.9823, 0.1698, 0.668], ["Al", 0.9871, 0.336, 0.9473], ["Al", 0.4899, 0.9905, 0.7836], ["O", 0.8915, 0.0252, 0.8085], ["O", 0.3044, 0.4662, 0.9073], ["Al", 0.5062, 0.3101, 0.7687], ["Al", 0.3424, 0.0119, 0.9449], ["Al", 0.2456, 0.7585, 0.7842], ["N", 0.1713, 0.2925, 0.6538], ["O", 0.31, 0.9346, 0.7947], ["O", 0.5911, 0.2687, 0.8508], ["O", 0.9855, 0.3227, 0.9088], ["O", 0.606, 0.4376, 0.7965], ["Al", 0.2012, 0.6816, 0.6732], ["Al", 0.855, 0.5278, 0.6697], ["Al", 0.0305, 0.6726, 0.8912], ["Al", 0.35, 0.9779, 0.6723], ["O", 0.3442, 0.5149, 0.7986], ["O", 0.5027, 0.8089, 0.9081], ["Al", 0.8699, 0.5971, 0.8316], ["O", 0.4205, 0.7974, 0.7914], ["O", 0.9666, 0.988, 0.9601], ["Al", 0.1995, 0.1398, 0.8416], ["Al", 0.4994, 0.8377, 0.9452], ["O", 0.7023, 0.1741, 0.7062], ["Al", 0.4822, 0.6821, 0.7863], ["O", 0.7664, 0.0273, 0.9085], ["O", 0.1474, 0.611, 0.8949], ["O", 0.8492, 0.6605, 0.9645], ["O", 0.7141, 0.6299, 0.7517], ["Al", 0.7482, 0.9965, 0.7871], ["Al", 0.5632, 0.8804, 0.6778], ["Al", 0.6364, 0.6482, 0.6671], ["Al", 0.6775, 0.8378, 0.8972], ["O", 0.0129, 0.6646, 0.8539], ["Al", 0.8333, 0.513, 0.9465], ["O", 0.6454, 0.0568, 0.8042], ["Mg", 0.1823, 0.6489, 0.8464], ["O", 0.8486, 0.2, 0.8548], ["O", 0.0122, 0.5787, 0.6499], ["Al", 0.9699, 0.9287, 0.8812], ["O", 0.6108, 0.6821, 0.812], ["O", 0.3527, 0.2152, 0.7947], ["O", 0.3642, 0.6728, 0.9597], ["O", 0.483, 0.5073, 0.6514], ["N", 0.976, 0.1751, 0.7066], ["O", 0.6652, 0.8634, 0.9589], ["O", 0.1788, 0.2688, 0.823], ["O", 0.1764, 0.8776, 0.9576], ["Al", 0.5098, 0.2078, 0.8855], ["Al", 0.7958, 0.0895, 0.7192], ["Al", 0.4613, 0.4762, 0.8899], ["O", 0.3865, 0.0489, 0.9078], ["O", 0.4419, 0.657, 0.746], ["O", 0.8445, 0.4412, 0.8166], ["O", 0.1176, 0.9912, 0.8172], ["N", 0.5383, 0.0209, 0.6571], ["O", 0.0054, 0.0248, 0.6527], ["O", 0.1683, 0.0792, 0.7015], ["Al", 0.4491, 0.7893, 0.8696], ["O", 0.1569, 0.3802, 0.9606], ["Al", 0.8301, 0.0031, 0.943], ["O", 0.1734, 0.8427, 0.6918], ["Al", 0.5633, 0.3976, 0.8344], ["O", 0.5139, 0.959, 0.7448], ["Al", 0.6956, 0.1871, 0.6681], ["Al", 0.2732, 0.9567, 0.8782], ["O", 0.6319, 0.7982, 0.6529], ["O", 0.1235, 0.548, 0.6999], ["Al", 0.146, 0.4547, 0.891], ["O", 0.1235, 0.4064, 0.8543], ["O", 0.8194, 0.1178, 0.757], ["O", 0.6788, 0.8364, 0.7679], ["O", 0.3315, 0.8513, 0.8628], ["Al", 0.7752, 0.5154, 0.7374], ["O", 0.629, 0.3449, 0.7356], ["N", 0.6671, 0.3418, 0.9567], ["O", 0.315, 0.106, 0.6509], ["N", 0.8296, 0.1703, 0.9582], ["O", 0.8522, 0.8689, 0.9113], ["Al", 0.1878, 0.1351, 0.6668], ["O", 0.914, 0.5377, 0.7609]]}, "definitions": "The barrier for holes is the channel's valence edge less the insulator's, and that for electrons is the insulator's conduction edge less the channel's. By our own rule, the glass's valence edge passes over one filled level for every 20 anions, which in oxides usually puts it 0.2 to 0.7 eV under the highest, and with nitrogen can put it further. Its conduction edge passes over up to as many empty levels that are spread over fewer than ten atoms.", "run_times": ["r²SCAN and HSE06 on the channel's crystal (4 atoms): 11 s on 16 vCPUs (Intel Xeon).", "melt, quench and vibrations of the glass with PET-MAD, 6 runs (124 atoms): 2,934 to 4,886 s each on 4 vCPUs (AMD EPYC).", "r²SCAN relaxation of the glass in the DFT code, 6 runs (124 atoms): 130 to 419 s each on 16 vCPUs (Intel Xeon).", "levels of the glass in the DFT code, once with HSE06 and twice with dielectric-dependent PBE0, 6 runs (124 atoms): 230 to 488 s each on 16 vCPUs (Intel Xeon).", "melt and quench of the insulator on the channel with PET-MAD, 10 runs (312 atoms): 1,017 to 2,799 s each on 16 vCPUs (AMD EPYC, Intel Xeon).", "r²SCAN relaxation of the stack in the DFT code, 10 runs (402 atoms): 338 to 903 s each on 16 vCPUs (Intel Xeon)."]}